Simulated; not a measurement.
{"formula": "Sc2SnGe", "space_group": "P2_1/m", "property": "electric field gradients and quadrupole couplings", "method": {"name": "r²SCAN", "program": "dft", "known_error": "In our tests on 74 crystals, 83 quadrupole couplings of various elements lay typically 10% from the measured ones, and within 25% four times in five, though small ones can be far off."}, "notes": ["The gradients are for atoms at rest. Vzz is the tensor's principal value of largest size. A coupling is the size of eQVzz/h, for the isotope's tabulated quadrupole moment Q (Stone, IAEA, INDC(NDS)-0833, 2021). A site's number counts its element's sites in the structure's order.", "Spin–orbit coupling is left out, which can move the gradients at and beside Sn. In our tests it moved some heavy elements' by next to nothing, and Bi's in Bi₂Se₃ by over half."], "caution": "Some of these results are doubtful; see the notes after them.", "structure": {"cell": {"a": 5.678, "b": 3.911, "c": 8.12, "beta": 108.23}, "sites": [["Sc", "2e", 0.1804, 0.25, 0.4213], ["Sc", "2e", 0.7208, 0.25, 0.9437], ["Sn", "2e", 0.6055, 0.25, 0.2959], ["Ge", "2e", 0.106, 0.25, 0.7992]], "relaxed_in": "r²SCAN", "starting_structure": "a calculated one from the Alexandria database"}, "values": {"sites": {"Sc1": {"Vzz_1e21_V_per_m2": -0.44, "asymmetry": 0.33, "Vzz_axis": "along b", "isotope": "45Sc", "quadrupole_coupling_size_MHz": 2.33, "highest_NQR_line_MHz": 0.494}, "Sc2": {"Vzz_1e21_V_per_m2": 0.57, "asymmetry": 0.81, "Vzz_axis": "at 31° to its shortest bond (to Ge)", "isotope": "45Sc", "quadrupole_coupling_size_MHz": 3.02, "highest_NQR_line_MHz": 0.602}, "Sn": {"Vzz_1e21_V_per_m2": -15.5, "asymmetry": 0.29}, "Ge": {"Vzz_1e21_V_per_m2": 7.71, "asymmetry": 0.81, "isotope": "73Ge", "quadrupole_coupling_size_MHz": 36.5, "highest_NQR_line_MHz": 5.75}}}, "ground_state": {"method": "r²SCAN", "program": "dft", "energy_above_hull_meV_per_atom": 40, "magnetic_order": "none"}, "notes_on_the_results": {"notes": ["At Sn and Ge, a coarser mesh of k-points may change the gradient by up to a quarter, or by 0.04 × 10²¹ V/m² where it is small.", "Where the asymmetry is near 1, Vzz's sign and axis say little."]}, "run_times": {"this_property": ["r²SCAN single point with electric field gradients, 2 runs (8 atoms): 14 s (1,056 k-points) and 27 s (2,288 k-points) on 16 vCPUs (AMD EPYC)."]}}